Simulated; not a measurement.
{"title": "Infrared bands before and after a step. N₂H₄(g) → N₂H₃* + H*, at two bonded surface atoms (bare Al and bare N) on AlN(10-10)", "sort": "dissociative adsorption", "process": "epitaxy on AlN from the vapour, or its doping, pretreatment or contamination", "equation": "N₂H₄(g) → N₂H₃* + H*", "surface": "AlN(10-10): the unreconstructed m-plane. It is clean. The site is two bonded surface atoms (Al and N), which are bare. In the equation, * marks a group on the surface.", "molecules": ["hydrazine"], "series": [{"series": "dissociative adsorption, as the reaction changes (crystal: AlN; face: (10-10); cover of the other sites: none; at two bonded surface atoms (bare Al and bare N))", "what_changes": "the reaction", "here": "N₂H₄(g) → N₂H₃* + H*"}, {"series": "dissociative adsorption, as the crystal changes (reaction: N₂H₄(g) → N₂H₃* + H*; face: (10-10); cover of the other sites: none; site: two bonded surface atoms)", "what_changes": "the crystal", "here": "AlN, at two bonded surface atoms (bare Al and bare N)"}, {"series": "dissociative adsorption, as the face changes (reaction: N₂H₄(g) → N₂H₃* + H*; crystal: AlN; cover of the other sites: none)", "what_changes": "the face", "here": "(10-10), at two bonded surface atoms (bare Al and bare N)"}, {"series": "dissociative adsorption, as the site changes (reaction: N₂H₄(g) → N₂H₃* + H*; crystal: AlN; face: (10-10); cover of the other sites: none)", "what_changes": "the site", "here": "at two bonded surface atoms (bare Al and bare N)"}], "method": {"structures": "The slab has 6 atomic layers, and was built at the bulk's r²SCAN+rVV10 lattice constants. Its lowest two layers are held, as is the underside's ending of H. The top's reconstruction and cover were chosen, and weren't tested against others. A learned potential (or in a few steps a rule) proposed the step's product, and r²SCAN+rVV10 in our DFT code relaxed it and the surface before the step. Lower forms may exist. The periodic cell is 12.42 by 9.95 Å at 90°, with about 10 Å of vacuum along z. For this record each method relaxed all but the 48 held atoms again, in that same cell, by our quasi-Newton optimiser on VASP's forces, to 0.015 eV/Å unless a doubt says otherwise.", "dft": "Plane-wave PAW DFT in VASP 6.6.1, with a cutoff of 520 eV, a 2×2 mesh of k-points shifted from Γ by 0.5 and 0.5 of a step, Gaussian smearing of 0.02 eV, a dipole correction, and no spin unless a note says so. A value is r²SCAN+rVV10's unless it names another method.", "vibrations": "Each method's force constants are from central differences of its forces, at ±0.03 Å, or ±0.015 Å for an H on C, N, O, F or another H. Only the atoms whose positions are listed move: the added and the reacting groups, some other groups whose bond to H the step stretches, shortens or turns, and some of the atoms that hold them. The others are held in place, and atoms that a translation of the slab relates share their constants.", "bands": "A band gathers nearby modes with one assignment, and gives their summed intensity and their mean wavenumber, weighted by the intensities of r²SCAN+rVV10's modes. Another method's modes, and those with every moving H replaced by D, are matched by overlap, and left out where that is poor. Modes under 300 cm⁻¹ aren't given, nor the slab's own, nor most that are dark because like groups move out of phase. A band's coupling is the kinetic energy that the held neighbours would have as free masses, as a share of its own. It's stated from 4%, where the band is less sure, and the band is left out from 8%, or from 30% for a ligand's own motion. Some that are given still lie among the slab's own phonons, and would mix with them.", "assignments": "Our code makes the assignments, by each bond's share of the potential energy and the bends' kinetic energies. Shares are rough for bends, and for bonds in a ring or a bridge, so a name with a share under half is unsure too. “On” lists a group's bonded neighbours, and a dash says nothing of a bond's order. Symmetric and antisymmetric compare a bridge's bonds to like atoms, and otherwise the like bonds of the atom that is named first. A skeletal bend changes the directions of the named atom's bonds to heavy atoms. Its share is scaled down above 1100 cm⁻¹, where such motion is mostly recoil. A group is called hydrogen-bonded if its H points towards a C, N, O or F within 2.2 Å, and weakly so within 2.6 Å. Those limits are 2.3 and 2.9 Å for a heavier chalcogen or halogen, and 1.8 and 2.05 Å for a hydride. A force constant is the Cartesian one between the bond's two atoms, along the bond, and not a valence one.", "intensities": "An intensity is the usual double-harmonic one, per mole of cells, for only the named directions of the field. The normal one is from the slope of the whole cell's dipole, so it includes the slab's screening, and is that for a field in the vacuum. That slope is found from the forces in fields of ±0.1 V/Å. The in-plane one sums both directions, from PBEsol's Born charges by perturbation theory, with no dipole correction. These are rough on so few k-points, and what their sum misses zero by is taken off the slab's own heavy atoms. ", "anharmonicity": "“With anharmonicity” is an estimate for stretches of H, which takes each bond as a Morse oscillator whose exponent is from DFT's forces at ±0.06 Å, with one exponent for all of a carbon's H. It's rough for hydrogen-bonded groups."}, "known_errors": ["Against 31 measured bands of groups on semiconductors, r²SCAN+rVV10's wavenumbers (with anharmonicity for stretches of H, and otherwise harmonic) are a median 0.6% off, or 12 cm⁻¹, with 12 too high. 30 are within 6%, and the worst is 7% off. Of 23 differences of 20 cm⁻¹ or more between like bands, 23 have the right sign, and their median error is 30%. That passed our marks, which were a median of 2.5%, nine in ten within 6%, four signs in five, and differences to 50%.", "Intensities weren't checked on surfaces. In 21 measured bands of 8 small gases, r²SCAN+rVV10's are a median 18% off, and lie between 0.7 and 1.6 times the measured ones, which are themselves unsure by 10 to 20%.", "On 10 structures, letting one more shell of atoms move moved the bands above 1200 cm⁻¹ by a median of under 0.1% (at most 0.9%), and moved or split the lower ones by a median 0.7% (at most 7.4%). The former's intensities of over 10 km/mol changed by a median of under 1% (at most 87%).", "On 10 structures, a cutoff of 800 eV with finer grids (or on a metal a finer k-mesh and semicore shells) moved the bands above 1200 cm⁻¹ by a median 0.4% (at most 0.9%), and moved or split the lower ones by a median 0.2% (at most 2.1%). The former's intensities of over 10 km/mol changed by a median 3% (at most 25%).", "Wavenumbers are unscaled, and are for this one structure at rest, with its periodic images moving in phase. Overtones, Fermi resonances, line widths, temperature, other conformers and sites, and coupling to groups that are held are all left out."], "after_the_step": {"moving_atoms": "Al₂N₃H₄", "modes_given": "13 of 27", "bands": [{"assignment": "N–H stretch of NH on Al and N", "at": "N114", "modes": 1, "harmonic_per_cm": {"r²SCAN+rVV10": 3493, "rev-vdW-DF2": 3387, "PBEsol": 3411}, "with_anharmonicity_per_cm": 3328, "harmonic_with_D_per_cm": 2554, "normal_intensity_km_per_mol": {"r²SCAN+rVV10": 0.2, "rev-vdW-DF2": 0.2, "PBEsol": 0.4}, "bond_Å": {"r²SCAN+rVV10": 1.014, "rev-vdW-DF2": 1.023, "PBEsol": 1.024}, "force_constant_eV_per_Å2": 41.2}, {"assignment": "free N–H stretch of weakly hydrogen-bonded NH₂ on Al and N", "at": "N113", "modes": 1, "harmonic_per_cm": {"r²SCAN+rVV10": 3436, "rev-vdW-DF2": 3324, "PBEsol": 3349}, "with_anharmonicity_per_cm": 3267, "harmonic_with_D_per_cm": 2523, "normal_intensity_km_per_mol": {"r²SCAN+rVV10": 6.2, "rev-vdW-DF2": 5.0, "PBEsol": 9.0}, "in_plane_intensity_km_per_mol": {"PBEsol": 7.4}, "bond_Å": {"r²SCAN+rVV10": 1.018, "rev-vdW-DF2": 1.028, "PBEsol": 1.028}, "force_constant_eV_per_Å2": 38.9}, {"assignment": "N–H stretch of NH on three Al", "at": "N6", "modes": 1, "harmonic_per_cm": {"r²SCAN+rVV10": 3411, "rev-vdW-DF2": 3315, "PBEsol": 3348}, "with_anharmonicity_per_cm": 3252, "harmonic_with_D_per_cm": 2490, "normal_intensity_km_per_mol": {"r²SCAN+rVV10": 3.2, "rev-vdW-DF2": 2.9, "PBEsol": 2.0}, "in_plane_intensity_km_per_mol": {"PBEsol": 5.4}, "bond_Å": {"r²SCAN+rVV10": 1.023, "rev-vdW-DF2": 1.032, "PBEsol": 1.032}, "force_constant_eV_per_Å2": 38.7}, {"assignment": "N–H stretch of weakly hydrogen-bonded NH₂ on Al and N", "at": "N113", "modes": 1, "harmonic_per_cm": {"r²SCAN+rVV10": 3217, "rev-vdW-DF2": 3087, "PBEsol": 3012}, "with_anharmonicity_per_cm": 3031, "harmonic_with_D_per_cm": 2338, "normal_intensity_km_per_mol": {"r²SCAN+rVV10": 11, "rev-vdW-DF2": 13, "PBEsol": 20}, "in_plane_intensity_km_per_mol": {"PBEsol": 390}, "bond_Å": {"r²SCAN+rVV10": 1.033, "rev-vdW-DF2": 1.044, "PBEsol": 1.052}, "force_constant_eV_per_Å2": 34.8, "hydrogen_bond": "2.27 Å from H to N"}, {"assignment": "scissor of NH₂ on Al and N", "at": "N113", "modes": 1, "harmonic_per_cm": {"r²SCAN+rVV10": 1631, "rev-vdW-DF2": 1581, "PBEsol": 1572}, "harmonic_with_D_per_cm": 1192, "normal_intensity_km_per_mol": {"r²SCAN+rVV10": 12, "rev-vdW-DF2": 11, "PBEsol": 9.5}, "in_plane_intensity_km_per_mol": {"PBEsol": 1.3}}, {"assignment": "bend of NH on Al and N", "at": "N114", "modes": 1, "harmonic_per_cm": {"r²SCAN+rVV10": 1428, "rev-vdW-DF2": 1385, "PBEsol": 1376}, "harmonic_with_D_per_cm": 1106, "normal_intensity_km_per_mol": {"r²SCAN+rVV10": 1.9, "rev-vdW-DF2": 1.7, "PBEsol": 1.8}, "in_plane_intensity_km_per_mol": {"PBEsol": 19}}, {"assignment": "twist of NH₂ on Al and N", "at": "N113", "share_percent": 72, "mixed_with": "rock of NH₂ on Al and N (17%)", "modes": 1, "harmonic_per_cm": {"r²SCAN+rVV10": 1264, "rev-vdW-DF2": 1225, "PBEsol": 1230}, "normal_intensity_km_per_mol": {"r²SCAN+rVV10": 0.0, "rev-vdW-DF2": 0.0, "PBEsol": 0.1}, "in_plane_intensity_km_per_mol": {"PBEsol": 8.9}}, {"assignment": "wag of NH₂ on Al and N", "at": "N113", "share_percent": 79, "modes": 1, "harmonic_per_cm": {"r²SCAN+rVV10": 1196, "rev-vdW-DF2": 1163, "PBEsol": 1155}, "harmonic_with_D_per_cm": 873, "normal_intensity_km_per_mol": {"r²SCAN+rVV10": 30, "rev-vdW-DF2": 30, "PBEsol": 31}, "in_plane_intensity_km_per_mol": {"PBEsol": 55}}, {"assignment": "N–N stretch of NH on Al and N", "at": "N114", "share_percent": 63, "mixed_with": "skeletal bend at Al on four N (22%)", "modes": 1, "harmonic_per_cm": {"r²SCAN+rVV10": 934, "rev-vdW-DF2": 908, "PBEsol": 954}, "normal_intensity_km_per_mol": {"r²SCAN+rVV10": 18, "rev-vdW-DF2": 16, "PBEsol": 13}, "in_plane_intensity_km_per_mol": {"PBEsol": 6.5}, "bond_Å": {"r²SCAN+rVV10": 1.475, "rev-vdW-DF2": 1.478, "PBEsol": 1.461}, "force_constant_eV_per_Å2": 15.6}, {"assignment": "bend of NH on three Al", "at": "N6", "modes": 2, "harmonic_per_cm": {"r²SCAN+rVV10": 887, "rev-vdW-DF2": 870, "PBEsol": 852}, "range_per_cm": [876, 901], "by_field_per_cm": {"normal": 899, "in_plane": 887}, "harmonic_with_D_per_cm": 725, "normal_intensity_km_per_mol": {"r²SCAN+rVV10": 6.7, "rev-vdW-DF2": 5.8, "PBEsol": 8.1}, "in_plane_intensity_km_per_mol": {"PBEsol": 480}}, {"assignment": "rock of NH₂ on Al and N", "at": "N113", "share_percent": 59, "mixed_with": "twist of NH₂ on Al and N (16%)", "modes": 1, "harmonic_per_cm": {"r²SCAN+rVV10": 751, "rev-vdW-DF2": 735, "PBEsol": 749}, "harmonic_with_D_per_cm": 607, "normal_intensity_km_per_mol": {"r²SCAN+rVV10": 0.1, "rev-vdW-DF2": 0.1, "PBEsol": 0.1}, "in_plane_intensity_km_per_mol": {"PBEsol": 160}}, {"assignment": "Al–N stretch of NH on Al and N", "at": "N114", "share_percent": 46, "mixed_with": "skeletal bend at NH₂ on Al and N (16%)", "modes": 1, "harmonic_per_cm": {"r²SCAN+rVV10": 660, "rev-vdW-DF2": 643, "PBEsol": 646}, "harmonic_with_D_per_cm": 617, "normal_intensity_km_per_mol": {"r²SCAN+rVV10": 5.9, "rev-vdW-DF2": 4.1, "PBEsol": 5.0}, "in_plane_intensity_km_per_mol": {"PBEsol": 65}, "bond_Å": {"r²SCAN+rVV10": 1.884, "rev-vdW-DF2": 1.895, "PBEsol": 1.89}, "force_constant_eV_per_Å2": 12.2}], "strongest_left_out_for_their_coupling": ["antisymmetric Al–N stretch of NH on three Al", "Al–N stretch of NH on three Al", "symmetric Al–N stretch of NH on three Al", "bend of NH on Al and N", "Al–N stretch of NH₂ on Al and N", "skeletal bend at NH on three Al"], "agreement": "rev-vdW-DF2's wavenumbers lie a mean 2.9% below r²SCAN+rVV10's, and it agrees on the order of 10 of 10 pairs of bands 20 to 200 cm⁻¹ apart. PBEsol's wavenumbers lie a mean 2.6% below r²SCAN+rVV10's, and it agrees on the order of 10 of 10 pairs of bands 20 to 200 cm⁻¹ apart.", "positions_Å": "Al1 1.63 2.56 12.47; Al2 4.55 2.42 12.53; N6 4.65 4.33 12.46; N113 2.38 1.82 14.18; N114 3.83 2.10 14.24; H115 4.60 4.58 13.45; H116 4.23 1.40 14.85; H117 2.20 0.81 14.12; H118 1.96 2.18 15.04"}, "difference_spectrum": {"about": "r²SCAN+rVV10's harmonic spectrum of the moving groups alone, after the step less before, for a field along the normal, with Gaussian lines 20 cm⁻¹ wide at half height. These are its largest peaks above 1000 cm⁻¹ that come from the bands given, each as the km/mol of one line of the same height. A band that only shifts makes a loss beside a gain, though one of the two can be too low or too weak to be listed. Gases aren't included. Nor are any groups that were held, whose intensities can change by as much or more, as an adsorbate screens or turns them.", "peaks": [{"per_cm": 3436, "gain": 6.3, "mostly": "free N–H stretch of weakly hydrogen-bonded NH₂ on Al and N"}, {"per_cm": 3412, "gain": 3.3, "mostly": "N–H stretch of NH on three Al"}, {"per_cm": 3217, "gain": 11, "mostly": "N–H stretch of weakly hydrogen-bonded NH₂ on Al and N"}, {"per_cm": 1631, "gain": 12, "mostly": "scissor of NH₂ on Al and N"}, {"per_cm": 1428, "gain": 1.9, "mostly": "bend of NH on Al and N"}, {"per_cm": 1196, "gain": 30, "mostly": "wag of NH₂ on Al and N"}]}, "notes": ["No bands were calculated before the step, where the reacting site has only bare atoms."], "run_times": ["r²SCAN+rVV10 relaxation in VASP, after a rough warm-up in PBEsol (118 atoms): 877 s on 32 vCPUs (AMD EPYC).", "r²SCAN+rVV10 force constants and dipole derivatives by finite differences in VASP, after a rough warm-up in PBEsol, 3 runs (118 atoms): 2,748 to 5,802 s each on 32 vCPUs (AMD EPYC).", "r²SCAN+rVV10 forces in two fields along the normal in VASP, after a rough warm-up in PBEsol (118 atoms): 682 s on 32 vCPUs (AMD EPYC).", "rev-vdW-DF2 relaxation in VASP, after a rough warm-up in PBEsol (118 atoms): 1,234 s on 16 vCPUs (Intel Xeon).", "rev-vdW-DF2 force constants and dipole derivatives by finite differences in VASP, after a rough warm-up in PBEsol, 2 runs (118 atoms): 3,271 to 8,215 s each on 16 vCPUs (AMD EPYC).", "rev-vdW-DF2 forces in two fields along the normal in VASP, after a rough warm-up in PBEsol (118 atoms): 1,018 s on 16 vCPUs (AMD EPYC).", "PBEsol relaxation in VASP, after a rough warm-up in PBEsol (118 atoms): 943 s on 16 vCPUs (AMD EPYC).", "PBEsol force constants and dipole derivatives by finite differences in VASP, after a rough warm-up in PBEsol, 2 runs (118 atoms): 1,498 to 5,267 s each on 16 vCPUs (AMD EPYC, Intel Xeon).", "PBEsol Born charges by perturbation theory in VASP, after a rough warm-up in PBEsol (118 atoms): 1,022 s on 16 vCPUs (AMD EPYC).", "PBEsol forces in two fields along the normal in VASP, after a rough warm-up in PBEsol (118 atoms): 558 s on 16 vCPUs (AMD EPYC)."]}